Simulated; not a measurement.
{"formula": "LaY15O24", "space_group": "C2", "property": "Seebeck coefficient against doping and temperature", "of": {"carriers": "holes"}, "method": {"name": "Boltzmann equation at a constant relaxation time, on HSE06's bands with spin–orbit coupling, as our own script fitted them to its levels and r²SCAN's", "program": "The DFT code and BoltzTraP2 26.3.1", "known_error": "In our only tests with gaps over 1 eV in r²SCAN, on three oxides and TiCoSb, whose gaps reach 2.2 eV, it fell short of all 14 measured coefficients, typically by a third."}, "notes": ["BoltzTraP2 interpolated the bands from 161 k-points that symmetry leaves distinct, and misses further points near the edges by about 3 meV.", "Each mass is that of one parabolic band with as many holes and the same conductivity or Seebeck coefficient.", "The values without an axis are for grains of all orientations side by side. In so low a symmetry the axes are the conductivity's principal ones, which are found anew at each doping and temperature.", "While one sign of carrier conducts, the coefficient depends on how the relaxation time changes with energy, and not on its length. The second set of values has scattering in proportion to the density of states, which in doped crystals missed measurements by more, nearly always falling short, and sometimes had the wrong sign.", "Doping only moves the Fermi level in the static crystal's bands, which is crude at 10²¹ per cm³. Phonon drag and polarons are left out, and whether the crystal can be so doped or so heated isn't calculated.", "The remaining notes are on the crystal's structure and ground state.", "The gap in r²SCAN is typically 20 to 30% too narrow, by our tests."], "caution": "Some of these results are doubtful; see the notes after them.", "structure": {"cell": {"a": 15.03, "b": 10.663, "c": 10.654, "beta": 134.82}, "sites": [["La", "2a", 0, 0.0006, 0], ["Y", "2a", 0, 0.5058, 0], ["Y", "2b", 0, 0.4396, 0.5], ["Y", "2b", 0, 0.9404, 0.5], ["Y", "4c", 0.0324, 0.7202, 0.2847], ["Y", "4c", 0.0342, 0.2244, 0.7833], ["Y", "4c", 0.2473, 0.2197, 0.745], ["Y", "4c", 0.2476, 0.4712, 0.5282], ["Y", "4c", 0.2491, 0.4733, 0.033], ["Y", "4c", 0.2486, 0.7244, 0.7482], ["O", "4c", 0.1087, 0.0923, 0.7068], ["O", "4c", 0.1094, 0.3534, 0.0115], ["O", "4c", 0.1092, 0.5925, 0.5117], ["O", "4c", 0.1159, 0.8459, 0.2209], ["O", "4c", 0.117, 0.3217, 0.4773], ["O", "4c", 0.1201, 0.6255, 0.981], ["O", "4c", 0.1195, 0.8224, 0.7605], ["O", "4c", 0.1243, 0.1264, 0.2712], ["O", "4c", 0.1506, 0.5792, 0.2806], ["O", "4c", 0.151, 0.8633, 0.5222], ["O", "4c", 0.1537, 0.3634, 0.7831], ["O", "4c", 0.158, 0.0887, 0.0239]], "relaxed_in": "r²SCAN", "starting_structure": "a guess, made by putting other elements into another crystal's structure, and relaxing or resizing it with learned potentials"}, "values": {"net_doping_per_cm3": [1e+18, 1e+19, 1e+20, 1e+21], "seebeck_coefficient_microvolt_per_K": {"300 K": [725, 527, 329, 138], "600 K": [790, 592, 394, 198], "900 K": [832, 633, 435, 239]}, "seebeck_coefficient_with_scattering_by_density_of_states_microvolt_per_K": {"300 K": [665, 467, 273, 103], "600 K": [755, 556, 359, 167], "900 K": [800, 601, 403, 207]}, "seebeck_coefficient_by_axis_microvolt_per_K": {"best conducting": {"300 K": [719, 521, 323, 124], "600 K": [774, 576, 377, 179], "900 K": [813, 615, 416, 219]}, "second": {"300 K": [728, 530, 334, 146], "600 K": [796, 598, 399, 203], "900 K": [836, 638, 439, 242]}, "third": {"300 K": [735, 537, 341, 161], "600 K": [819, 621, 423, 229], "900 K": [860, 662, 464, 267]}}, "conductivity_over_relaxation_time_1e18_per_ohm_m_s": {"300 K": [0.0049, 0.049, 0.48, 4.1], "600 K": [0.0032, 0.032, 0.31, 2.8], "900 K": [0.0023, 0.023, 0.23, 2.2]}, "conductivity_over_relaxation_time_by_axis_1e18_per_ohm_m_s": {"best conducting": {"300 K": [0.0077, 0.077, 0.76, 6.3], "600 K": [0.0046, 0.045, 0.45, 3.9], "900 K": [0.0031, 0.031, 0.3, 2.8]}, "second": {"300 K": [0.0043, 0.043, 0.42, 3.7], "600 K": [0.0029, 0.029, 0.29, 2.7], "900 K": [0.0022, 0.022, 0.22, 2.0]}, "third": {"300 K": [0.0026, 0.026, 0.26, 2.3], "600 K": [0.002, 0.02, 0.2, 1.9], "900 K": [0.0017, 0.017, 0.17, 1.6]}}, "fermi_level_below_the_valence_band_top_eV": {"300 K": [-0.16, -0.1, -0.04, 0.03], "600 K": [-0.38, -0.26, -0.14, -0.01], "900 K": [-0.61, -0.44, -0.26, -0.07]}, "conductivity_mass_in_electron_masses": {"300 K": [5.8, 5.8, 5.9, 6.9], "600 K": [8.9, 8.9, 9.0, 9.9], "900 K": [12, 12, 12, 13]}, "seebeck_mass_in_electron_masses": {"300 K": [6.0, 6.0, 6.0, 5.4], "600 K": [5.0, 5.0, 5.0, 4.7], "900 K": [4.6, 4.6, 4.6, 4.4]}, "highest_power_factor_over_relaxation_time_1e10_W_per_m_K2_s": {"300 K": 8.4, "600 K": 11, "900 K": 12}, "doping_at_that_power_factor_per_cm3": {"300 K": 6e+20, "600 K": 1e+21, "900 K": 1e+21}, "seebeck_coefficient_at_that_power_factor_microvolt_per_K": {"300 K": 184, "600 K": 198, "900 K": 239}, "gap_of_these_bands_eV": 5.51}, "ground_state": {"method": "r²SCAN", "program": "dft", "energy_above_hull_meV_per_atom": 7, "magnetic_order": "none"}, "notes_on_the_results": {"notes": ["The holes are so heavy that they may hop rather than move in bands, which the calculation assumes.", "The bands are r²SCAN's, corrected by a fit to HSE06's own levels at 36 k-points. Near the edges the fit misses a point that is left out of it by about 2 meV, on average.", "The bands have a gap of 5.51 eV, against a gap of 4.51 eV in r²SCAN with spin–orbit coupling. HSE06 places f bands only roughly, so these results would be unreliable if the narrow f bands of La lay near a band edge, which this calculation doesn't tell.", "Within 0.3 eV of their top, the valence bands have maxima at a point near k = (0, 0.54, 0) (2 valleys), at a point near k = (0.58, 0, −0.63) (2 valleys, in one spin–orbit branch, 0.05 eV lower), at a point near k = (0.54, 0, −0.58) (2 valleys, in one spin–orbit branch, 0.07 eV lower), at a point near k = (0, 0.42, 0) (2 valleys, in one spin–orbit branch, 0.07 eV lower) and further off at other points. Here k is in the reciprocal axes of the conventional cell. Valleys with a barrier of under 15 meV between them count as one. Where the coupling parts the spins, a valley that is named for a point may lie beside it.", "The highest power factor is sought among the dopings of 10¹⁷ to 10²¹ per cm³ that give the coefficient the carriers' own sign, and leave the Fermi level within 0.5 eV of the gap. At 600 and 900 K it is still rising at one of those limits."]}, "run_times": {"this_property": ["r²SCAN+SOC single point with band energies, 7 runs (40 atoms, 24 k-points): from 80 s to 2.5 min (both of those: bands at 38 k-points) on 16 vCPUs, summing to 13 min.", "Gaussian-process model of a hybrid's correction to the bands, 3 runs: 1 to 2 s each on 4 vCPUs (Intel Xeon), summing to 5 s.", "HSE06+SOC single point with band energies, 5 runs (40 atoms, 2×2×2 k-mesh, bands at 6 k-points, light settings): 5.4 to 7.8 min each on 32 vCPUs (Intel Xeon), summing to 32 min.", "BoltzTraP2, band interpolation and Boltzmann transport (40 atoms, 76 bands, 161 irreducible k-points): 10 s on 4 vCPUs (Intel Xeon).", "BoltzTraP2, band interpolation and search for valleys (40 atoms, 76 bands, 161 irreducible k-points): 4 s on 4 vCPUs (Intel Xeon).", "Together these used 20 vCPU-hours."]}}